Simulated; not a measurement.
{"what": "The least recoil energy that knocks W off a surface, as in sputtering and in the ion step of plasma atomic layer etching", "surface": "bare W(211)", "kick": "It's given to the W atom, along the outward normal.", "series": "Other records change the material, its ending, the modifier, its coverage, the kicked atoms or the angle.", "method": "Born–Oppenheimer molecular dynamics in plane-wave PAW DFT, with r²SCAN in VASP, a cutoff of 400 eV and no dipole correction. It has a shifted 2×2 mesh, Gaussian smearing of 0.2 eV, whose free energy it follows, and the PAW file W.", "search": "The kicked atoms are given one common velocity, and the rest start still, at 0 K. Velocity Verlet moves them on VASP's forces, with no thermostat and a time step that keeps each move under about 0.1 Å. As bonds stretch, the electrons are solved again from spin-polarised starts, and a lower state is taken. A trial near the threshold then goes back to about where that state became the lower. The energy that it still gains is added to the outward motion of the kicked atoms and their ligands. A trial ends once the leading atom has turned back, or has come clear, with whatever it carries, by 2.5 Å more than the covalent radii's sum and at least 4 Å, or by 0.8 Å less once it's over the whole slab and pulled by under 0.2 eV/Å. One that does neither in 1.6 ps or 700 steps, or that nears the slab's next image, counts as not leaving. One that is clear counts as leaving if it has energy to spare. That is its kinetic energy along the normal, less the binding that remains and the numerical drift of the total energy, of which a hot molecule, or one with atoms that weren't kicked, is charged only its rise's share. The binding comes from the slab and the fragment calculated apart, each neutral and as it stands. Kicks are tried until one that takes it off and one that doesn't lie within 6%. That assumes that a stronger kick never does less, which can fail where the atom runs into others or can take them with it. Where that seemed likely, a weaker kick was tried too.", "limits": "This is one site and one direction, and counts only the first flight. What leaves is taken to be neutral, and the electrons stay in their lowest state that was found. Their total spin is free to change, which a real flight may be too quick for, and would then cost more. There are no vibrations, which would spread the threshold, and no spin–orbit coupling, which would lower it for a heavy open-shell atom. It isn't the ion energy at which sputtering begins, since an ion passes on only part of its energy, and that has to be turned outwards.", "check_against_measurements": "Three thresholds in r²SCAN were checked against electron-beam damage. A threshold's largest part is the energy to free an atom, which was checked by 24 elements' cohesive energies, without zero-point or spin–orbit terms. In r²SCAN those are a mean of 0.36 eV (6%) off, and the differences between elements 0.51 eV (25%), of which 94% have the right sign. The three thresholds meet the marks that were set beforehand, but those differences miss theirs, of 20%, so a comparison between elemental solids is rough. W's own cohesive energy is 8.06 eV, 9.4% under the measured one (Kittel, 2005).", "slab": "W₆₄, over 98 Å². The slab was cut from the bulk crystal, with 8 atomic layers. The lowest 3 are held at the bulk's places. Its lattice is r²SCAN+rVV10's, from our DFT code. Its free atoms were relaxed in r²SCAN in VASP, to a largest force of 0.02 eV/Å. The relaxation was local, and in this one cell, so it can miss a reconstruction of the real face.", "threshold_in_r²SCAN": {"eV": 10.3, "between_eV": [10.04, 10.59], "found": "as the middle of those two kicks, to within 2.7%", "the_W_leaves_just_above_it_as": "W", "ratio_to_the_frozen_removal_energy": 1.07}, "the_kicked_atoms": {"about": "In r²SCAN, before the kick. Bonds are judged by distance, up to 1.25 times the covalent radii's sum, but none is counted between a compound's cations, and only one for an H on a non-metal. Bader's charges scatter by about 0.1 e between like atoms.", "kicked_mass_Da": 183.8, "depth_of_the_W_under_the_highest_atom_Å": 0.0, "bonds_to_the_rest_Å": {"W–W": [2.51, 2.66, 2.66, 2.74, 2.74, 3.04, 3.04, 3.08]}, "Bader_charges_e": {"the_kicked_W": -0.16, "mean_of_the_atoms_that_hold_it": {"W": 0.02}}}, "frozen_removal_energy": {"about": "The energy to take the kicked atoms far away with every atom frozen, theirs and the slab's, as single points on the r²SCAN structure. The slab and the free atoms are each neutral, and each the lowest that a few starting spins led to. The other methods start from r²SCAN's electronic states, and only rVV10 has long-range dispersion. Nothing relaxes, so it's more than a desorption energy.", "eV": {"r²SCAN": 9.61, "r²SCAN+rVV10": 9.97, "PBEsol": 10.81, "RPBE": 9.02}, "the_methods": "agree that it costs energy", "spread_eV": 1.8, "spread_%_of_r²SCAN's": 18.7, "moments_in_r²SCAN_μB": {"free W": 6, "the slab that is left": 0.1}, "note": "That is r²SCAN's lowest state of the free atom, but the real one's has 4 unpaired electrons, by ASE's table."}, "trials_in_r²SCAN": [{"kick_eV": 10.04, "outcome": "the W turned back", "after_fs": 736, "steps_calculated": 135, "highest_rise_Å": 4.33, "gained_by_changes_of_spin_state_eV": 0.02, "drift_of_the_total_energy_%_of_the_kick": -0.7}, {"kick_eV": 10.59, "outcome": "W leaves", "after_fs": 286, "steps_calculated": 61, "highest_rise_Å": 4.3, "kinetic_energy_along_the_normal_eV": 0.56, "binding_that_remains_eV": 0.18, "spare_eV": 0.44, "gained_by_changes_of_spin_state_eV": 0.02, "drift_of_the_total_energy_%_of_the_kick": -0.6}, {"kick_eV": 13.75, "outcome": "W leaves", "after_fs": 181, "steps_calculated": 52, "highest_rise_Å": 4.58, "kinetic_energy_along_the_normal_eV": 3.74, "binding_that_remains_eV": 0.14, "spare_eV": 3.7, "gained_by_changes_of_spin_state_eV": 0.06, "drift_of_the_total_energy_%_of_the_kick": -0.7}], "the_slowest_flight_that_left": {"about": "In r²SCAN, after the kick of 10.59 eV. The rise, the kinetic energy and the pull are along the normal, for the centre of mass of the kicked atoms with any ligands that hung on them, less any that have broken away. Their moment is that within the PAW spheres, which hold only part of it.", "columns": ["fs", "rise_Å", "kinetic_energy_eV", "the_cell's_potential_energy_eV", "pull_back_eV_per_Å", "moment_μB"], "rows": [[16.35, 0.53, 8.99, 1.6, 4.86, 0.4], [35.12, 1.06, 6.51, 3.94, 4.35, 1.98], [53.43, 1.51, 4.8, 5.55, 3.32, 3.16], [79.5, 2.04, 3.25, 7.08, 2.58, 3.82], [111.63, 2.57, 2.07, 8.28, 1.84, 4.18], [147.63, 3.04, 1.33, 9.01, 1.26, 4.35], [195.63, 3.55, 0.85, 9.37, 0.68, 4.49], [249.63, 4.02, 0.63, 9.56, 0.3, 4.55]], "hardest_pull_eV_per_Å": 4.86, "at_a_rise_of_Å": 0.53, "as_W_comes_clear": {"angle_from_the_normal_deg": 5, "kinetic_energy_of_its_sideways_motion_eV": 0.0, "kinetic_energy_of_the_slab_eV": 0.34, "largest_move_of_an_atom_of_the_slab_Å": 0.15}}, "least_energy_of_a_particle_that_could_give_the_kick": {"about": "By the kinematics of one elastic head-on collision, from the r²SCAN threshold. They hold only for one direct hit from behind the atom, as by an electron that has crossed a thin foil, and aren't thresholds for a plasma's ions.", "an_ion_eV": {"He": 124.0, "Ne": 28.9, "Ar": 17.6, "Kr": 12.0, "Xe": 10.6}, "an_electron_keV": 559.0}, "tests_of_the_method": {"The frozen removal energy in r²SCAN on a shifted 3×4 mesh": {"eV": 9.51, "difference_eV": -0.09, "difference_%": -1.0}}, "structure": {"about": "In Å, with atoms counted from 0.", "cell": [[10.951, 0.0, 0.0], [0.0, 8.942, 0.0], [0.0, 0.0, 23.0]], "symbols": ["W", "W", "W", "W", "W", "W", "W", "W", "W", "W", "W", "W", "W", "W", "W", "W", "W", "W", "W", "W", "W", "W", "W", "W", "W", "W", "W", "W", "W", "W", "W", "W", "W", "W", "W", "W", "W", "W", "W", "W", "W", "W", "W", "W", "W", "W", "W", "W", "W", "W", "W", "W", "W", "W", "W", "W", "W", "W", "W", "W", "W", "W", "W", "W"], "positions": [[10.038, 2.235, 2.0], [10.038, 6.706, 2.0], [1.825, 2.235, 2.0], [1.825, 6.706, 2.0], [4.563, 2.235, 2.0], [4.563, 6.706, 2.0], [7.301, 2.235, 2.0], [7.301, 6.706, 2.0], [9.126, 4.471, 3.291], [9.126, 0.0, 3.291], [0.913, 4.471, 3.291], [0.913, 0.0, 3.291], [3.65, 4.471, 3.291], [3.65, 0.0, 3.291], [6.388, 4.471, 3.291], [6.388, 0.0, 3.291], [8.213, 6.706, 4.581], [8.213, 2.235, 4.581], [0.0, 6.706, 4.581], [0.0, 2.235, 4.581], [2.738, 6.706, 4.581], [2.738, 2.235, 4.581], [5.476, 6.706, 4.581], [5.476, 2.235, 4.581], [7.318, 0.0, 5.827], [7.318, 4.471, 5.827], [10.056, 0.0, 5.828], [10.056, 4.471, 5.828], [1.842, 0.0, 5.827], [1.842, 4.471, 5.827], [4.581, 0.0, 5.828], [4.581, 4.471, 5.828], [6.419, 2.235, 7.173], [6.419, 6.706, 7.173], [9.156, 2.235, 7.172], [9.156, 6.706, 7.172], [0.943, 2.235, 7.173], [0.943, 6.706, 7.173], [3.68, 2.235, 7.172], [3.68, 6.706, 7.172], [5.526, 4.471, 8.435], [5.526, 0.0, 8.435], [8.263, 4.471, 8.435], [8.263, 0.0, 8.435], [0.05, 4.471, 8.435], [0.05, 0.0, 8.435], [2.787, 4.471, 8.435], [2.787, 0.0, 8.435], [4.55, 6.706, 9.742], [4.55, 2.235, 9.742], [7.287, 6.706, 9.742], [7.287, 2.235, 9.742], [10.025, 6.706, 9.742], [10.025, 2.235, 9.742], [1.812, 6.706, 9.742], [1.812, 2.235, 9.742], [3.578, 0.0, 10.817], [3.578, 4.471, 10.817], [6.316, 0.0, 10.817], [6.316, 4.471, 10.817], [9.054, 0.0, 10.817], [9.054, 4.471, 10.817], [0.841, 0.0, 10.817], [0.841, 4.471, 10.817]], "held_atoms": [0, 1, 2, 3, 4, 5, 6, 7, 8, 9, 10, 11, 12, 13, 14, 15, 16, 17, 18, 19, 20, 21, 22, 23], "kicked_atoms": [56], "direction_of_the_kick": [0, 0, 1], "moves_of_over_0.2_Å_by_the_end_of_the_trial_at_10.59_eV": {"W 56": [0.11, 0.0, 4.3]}}, "run_times": ["r²SCAN relaxation in VASP (64 atoms): 2,576 s on 32 vCPUs (AMD EPYC).", "single point in VASP (r²SCAN), 6 runs (63 to 64 atoms): 286 to 1,192 s each on 32 vCPUs (AMD EPYC).", "single points of a free atom or molecule in VASP, in several spin states (r²SCAN) (1 atoms): 588 s on 16 vCPUs (AMD EPYC).", "a leg of a r²SCAN trajectory in VASP, 18 runs (64 atoms): 3,522 to 6,842 s each on 32 vCPUs (AMD EPYC, Intel Xeon).", "single points in VASP (r²SCAN, r²SCAN+rVV10, PBEsol, RPBE), 2 runs (63 to 64 atoms): 340 to 587 s each on 32 vCPUs (AMD EPYC, Intel Xeon).", "single points of a free atom or molecule in VASP, in several spin states (r²SCAN, r²SCAN+rVV10, PBEsol, RPBE) (1 atoms): 1,094 s on 16 vCPUs (AMD EPYC).", "r²SCAN single point in VASP, with Bader's charges by critic2 (64 atoms): 309 s on 32 vCPUs (AMD EPYC)."]}